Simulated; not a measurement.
{"reaction": "InF → In + F", "what": "Loss of F from indium monofluoride as a radical, in the gas", "about": "Each species is calculated as one uncharged molecule in vacuum, in its lowest form found, whatever its form in a real solid, liquid or vapour. Molecules are chosen to fill series, and some have never been made.", "series": ["Loss of F from MF as a radical, in the gas", "Loss of X from InX as a radical, in the gas", "Loss of F from InFₙ as a radical, in the gas"], "method": {"program": "Our DFT code, in Gaussian basis sets, with all electrons and scalar relativity (X2C).", "structures": "Shapes, conformers and spins were searched with the learned potential OrbMol-v2. The lowest few of each spin were then relaxed in PBE0-D3(BJ), which also gave the harmonic vibrations. That used x2c-TZVPPall on C and H, and the energies' basis on other atoms.", "energies": "Single points on those structures, each with a search for lower electronic states, in x2c-TZVPPall (quadruple zeta from K on) with added diffuse functions, and with no counterpoise correction. Open shells are unrestricted, and so is a singlet where that lowers it. Each species has the spin that is lowest in ωB97M-V, which is the main method. ωB97M(2) is a double hybrid.", "CCSD(T)": "On restricted Hartree–Fock orbitals, in x2c-TZVPPall, plus MP2's change on going to x2c-QZVPPall with added diffuse functions. Hf to Hg instead have cc-pwCVTZ-PP and cc-pwCVQZ-PP, with core potentials. The valence is correlated, with any shells just under it, and the rest is frozen. It isn't extrapolated to a complete basis.", "ωB97M-V in PySCF": "A repeat in a second code, PySCF, on the same structures, in def2-TZVPPD, which has core potentials beyond Kr and otherwise no relativity.", "thermal_terms": "An ideal gas at 1 bar, of rigid rotors with PBE0-D3(BJ)'s unscaled harmonic vibrations. The entropy of modes under about 100 cm⁻¹ is damped by Grimme's formula. Only one conformer counts, so entropies and free energies of floppy molecules are rough. All the methods share these terms, and the spin–orbit shift.", "charges_and_bond_orders": "Intrinsic charges and spin populations come from our DFT code's own form of intrinsic atomic orbitals, and bond orders are Wiberg–Mayer indices in similar orbitals.", "spin_orbit_coupling": "Only degenerate radicals' first-order lowering is counted, from their PBE0 orbitals, or for a free atom from our DFT code's built-in PBE atom."}, "check_against_measurements": "This reaction counts as unchecked, as the check had too few cases like it. On 36 measured main-group bond enthalpies (nearly all to H, halogens or alkyls, and none of them to Ga or In), ωB97M-V is off by a mean of 10 kJ/mol (3.1%), and passes the marks that were set beforehand.", "check_of_the_search": "Of 139 random reactions that were searched again, with 2.5 times the effort and other random starts, 0 of 263 species and 2 of 32 saddles came out over 4 kJ/mol lower. The largest fall in a barrier was 41 kJ/mol (13%). The reaction enthalpies moved by a mean of 0.1 kJ/mol (0.04%). That leaves out 1 whose repeat hadn't ended.", "doubts": ["In has a degenerate ground state, whose spin–orbit lowering (about 19 kJ/mol to first order) is treated only roughly, and may be missed in part or wholly. Every method shares that error."], "products_less_reactants": {"enthalpy_at_298_K_kJ_per_mol": {"ωB97M-V": 519.2, "PBE0-D3(BJ)": 507.4, "r²SCAN-D4": 523.5, "ωB97M(2)": 520.6, "CCSD(T)": 516.4, "ωB97M-V in PySCF": 517.7}, "agreement": "The 6 values agree on its sign. They span 16 kJ/mol, or 3% of ωB97M-V's.", "its_parts_kJ_per_mol": {"ωB97M-V electronic energy": 539.4, "spin–orbit shift": -20.5, "PBE0-D3(BJ) zero-point energy": -3.1, "heating to 298 K": 3.5}, "PBE0-D3(BJ)_entropy_at_298_K_J_per_mol_K": 96, "ωB97M-V_Gibbs_energy_at_1_bar_kJ_per_mol": {"298 K": 491, "500 K": 471, "700 K": 450}, "D3(BJ)_dispersion's_part_of_PBE0's_value_kJ_per_mol": 1.3}, "the_broken_bond_in_PBE0-D3(BJ)": {"ligand": "F", "distances_Å": {"In–F": 1.995}, "bond_order": 0.65, "relaxed_force_constant_N_per_m": 265, "ligand's_intrinsic_charge_e": -0.65, "ligand's_Bader_charge_e": -0.78, "electronic_energy_to_part_the_unrelaxed_fragments_kJ_per_mol": 527, "their_relaxation_afterwards_kJ_per_mol": {"the rest": 0, "the ligand": 0}}, "ceilings_on_the_rate": {"method": "A rough ceiling, as no path was searched: the equilibrium constant, times the rate at which the two products would rejoin if every collision of hard spheres 5 Å across did so, and at most kT/h. A barrier to rejoining, a change of spin or the need to line up makes the real rate lower, perhaps by powers of ten. It's the forward rate alone, in the high-pressure limit, so a small molecule at a reactor's pressure can be far slower, and a surface far faster. The rates aren't checked against measurements, and an error of 10 kJ/mol changes one 8-fold at 300 °C. The methods share their entropies, whose error can be tenfold too, and isn't in the spread.", "200 °C": {"log10_of_the_rate_per_s": {"ωB97M-V": -42.3, "PBE0-D3(BJ)": -41.0, "r²SCAN-D4": -42.8, "ωB97M(2)": -42.4, "CCSD(T)": -42.0}, "spread_across_methods_in_powers_of_ten": 1.8, "in_ωB97M-V": {"set_by": "the products' parting", "ΔH_kJ_per_mol": 521, "log10_of_the_prefactor_of_exp(−ΔH/RT)_per_s": 15.2}}, "300 °C": {"log10_of_the_rate_per_s": {"ωB97M-V": -32.3, "PBE0-D3(BJ)": -31.2, "r²SCAN-D4": -32.7, "ωB97M(2)": -32.4, "CCSD(T)": -32.0}, "spread_across_methods_in_powers_of_ten": 1.5, "in_ωB97M-V": {"set_by": "the products' parting", "ΔH_kJ_per_mol": 521, "log10_of_the_prefactor_of_exp(−ΔH/RT)_per_s": 15.2}}, "400 °C": {"log10_of_the_rate_per_s": {"ωB97M-V": -25.3, "PBE0-D3(BJ)": -24.3, "r²SCAN-D4": -25.6, "ωB97M(2)": -25.4, "CCSD(T)": -25.0}, "spread_across_methods_in_powers_of_ten": 1.2, "in_ωB97M-V": {"set_by": "the products' parting", "ΔH_kJ_per_mol": 522, "log10_of_the_prefactor_of_exp(−ΔH/RT)_per_s": 15.3}}}, "species": [{"species": "InF", "name": "indium monofluoride", "formula": "FIn", "spin": "singlet", "spins_tried": ["singlet", "triplet"], "starts_relaxed": {"by the learned potential": 14, "by DFT, until clearly higher": 2}, "in_PBE0-D3(BJ)": {"bonds_to_the_centre": [{"ligand": "F", "count": 1, "distances_Å": {"In–F": 1.995}, "bond_order": 0.65, "relaxed_force_constant_N_per_m": 265, "ligand's_intrinsic_charge_e": -0.65}], "centre's_charge_e": {"intrinsic": 0.65, "Bader": 0.78}, "dipole_moment_D": 3.24, "highest_filled_level_eV": -7.55, "orbital_gap_eV": 5.92, "zero_point_energy_kJ_per_mol": 3.1, "entropy_at_298_K_J_per_mol_K": 236, "strongest_harmonic_infrared_bands_[cm⁻¹,km/mol]": [[525, 124]], "atoms_Å": "In 0.000 0.000 0.000; F -0.274 -1.754 0.910"}}, {"species": "In", "name": "indium atom", "formula": "In", "spin": "doublet", "⟨S²⟩_in_ωB97M-V": 0.753, "spins_tried": ["doublet", "quartet"], "in_PBE0-D3(BJ)": {"centre's_intrinsic_spin_population": 1.0, "dipole_moment_D": 0.0, "highest_filled_level_eV": -3.6, "orbital_gap_eV": 1.68, "zero_point_energy_kJ_per_mol": 0.0, "entropy_at_298_K_J_per_mol_K": 174, "atoms_Å": "In 0.000 0.000 0.000"}}, {"species": "F", "name": "fluorine atom", "formula": "F", "smiles": "[F]", "spin": "doublet", "⟨S²⟩_in_ωB97M-V": 0.752}], "run_times": ["search over shapes, conformers and spins, with the learned potential OrbMol-v2 (2 atoms): 10 s on 4 vCPUs (AMD EPYC).", "PBE0-D3(BJ) relaxations and vibrations, in our DFT code, 3 runs (1 to 2 atoms): 4 to 53 s each on 4 vCPUs (AMD EPYC).", "single points in four functionals, with PBE0's charges and bond orders, in our DFT code, 3 runs (1 to 2 atoms): 3 to 30 s each on 4 vCPUs (AMD EPYC).", "PBE0 single points without and with spin–orbit coupling, in our DFT code, 3 runs (1 to 2 atoms): 3 to 10 s each on 4 vCPUs (AMD EPYC).", "CCSD(T) in a triple-zeta basis, and MP2 in a quadruple-zeta one, in our DFT code, 3 runs (1 to 2 atoms): 4 to 14 s each on 4 vCPUs (AMD EPYC).", "PBE0-D3(BJ) single points of the two unrelaxed fragments, in our DFT code (1 atoms): 7 s on 4 vCPUs (AMD EPYC)."]}